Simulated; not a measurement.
{"formula": "NiSbAs", "space_group": "Pmn2_1", "property": "electric field gradients and quadrupole couplings", "method": {"name": "r²SCAN", "program": "our DFT code", "known_error": "In our tests on 74 crystals, 83 quadrupole couplings of various elements lay typically 10% from the measured ones, and within 25% four times in five, though small ones can be far off."}, "notes": ["The gradients are for atoms at rest. Vzz is the tensor's principal value of largest size. A coupling is the size of eQVzz/h, for the isotope's tabulated quadrupole moment Q (Stone, IAEA, INDC(NDS)-0833, 2021).", "Spin–orbit coupling is left out, which can move the gradients at and beside Sb. In our tests it moved some heavy elements' by next to nothing, and Bi's in Bi₂Se₃ by over half.", "The gradient at Ni is less sure than the known error says. In our repeats of gradients over 0.3 × 10²¹ V/m² that passed our other checks, our DFT code's and VASP's sizes differed by over a quarter at 17 of 48 sites of Ni and 12 of 44 of Ir, against 4% of all others."], "caution": "Some of these results are doubtful; see the notes after them.", "values": {"sites": {"Ni": {"Vzz_1e21_V_per_m2": 0.64, "asymmetry": 0.15, "isotope": "61Ni", "quadrupole_coupling_size_MHz": 2.52, "highest_NQR_line_MHz": 1.26}, "Sb": {"Vzz_1e21_V_per_m2": 8.06, "asymmetry": 0.65, "isotope": "121Sb", "quadrupole_coupling_size_MHz": 106, "highest_NQR_line_MHz": 29.7}, "As": {"Vzz_1e21_V_per_m2": 7.99, "asymmetry": 0.04, "Vzz_axis": "at 84° to its shortest bond (to Ni)", "isotope": "75As", "quadrupole_coupling_size_MHz": 60.1, "highest_NQR_line_MHz": 30.0}}}, "structure": {"cell": {"a": 3.714, "b": 6.039, "c": 4.986}, "sites": [["Ni", "2a", 0, 0.2324, 0], ["Sb", "2a", 0, 0.6218, 0.1961], ["As", "2a", 0, 0.8906, 0.7718]], "relaxed_in": "r²SCAN", "starting_structure": "a calculated one from the Open Quantum Materials Database"}, "ground_state": {"method": "r²SCAN", "program": "our DFT code", "energy_above_hull_meV_per_atom": 16, "magnetic_order": "none"}, "notes_on_the_results": {"notes": ["Among the atoms of As, Vzz lies along 2 different directions.", "By Löwdin's projections, As's p orbital along the axis of Vzz holds 1.08 electrons, and the two across it 1.25 each on average. These counts move charge from anions to cations, so they compare only between sites with like neighbours, and to about 0.03 electron. In our tests an imbalance of under 0.2 electron followed the gradient poorly.", "At Ni and Sb, a coarser mesh of k-points may change the gradient by up to a quarter, or by 0.04 × 10²¹ V/m² where it is small.", "The remaining notes are on the crystal's structure and ground state.", "Another structure of this formula, one from Alexandria in space group Pmn2_1 too but with its atoms arranged differently, lies 5 meV per atom below the crystal."]}, "run_times": {"this_property": ["Our DFT code, r²SCAN single point with electric field gradients (6 atoms, 3,456 k-points): 55 s on 16 vCPUs (Intel Xeon).", "Our DFT code, r²SCAN single point with electric field gradients (6 atoms, 1,664 k-points): 89 s on 4 vCPUs (Intel Xeon).", "Our DFT code, r²SCAN single point (6 atoms, 756 k-points): 59 s on 4 vCPUs (Intel Xeon).", "Together these used 25 vCPU-minutes."]}}